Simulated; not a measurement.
{"formula": "Na2Nb3F9", "space_group": "C2/m", "property": "relaxed structure and formation energy", "method": {"name": "r²SCAN", "program": "dft", "known_error": "On oxides and halides in our tests, it missed measured formation enthalpies by 0.07 eV per atom and volumes by 1% on average. Its competing phases and elements may have used any of our builds. Put on one zero, their energies agreed within 0.13 meV per atom in nine of ten, but about one magnetic run in fifty ended in another state."}, "notes": ["DFT took every step of the relaxation. No distortion of lower symmetry was looked for, except any that an order of spins or orbitals brings, so the crystal may be unstable against one.", "The hull is built from a list of measured and predicted phases of these elements, in the same method. Most of those were relaxed by a learned potential and then loosely by DFT, which in a few left the potential's cell as it was.", "In our tests the cohesive energies of 22 transition metals missed by 0.4 eV per atom on average, and a compound carries its elements' errors in proportion.", "A label such as Nb1 counts that element's sites, in the structure's order.", "The formation energy is relative to bcc Na, bcc Nb and F₂ molecules.", "Our list of phases has no other structure of this formula, so none was compared.", "The gap of a halide in r²SCAN is typically 25 to 35% too narrow, by our tests."], "caution": "Some of these results are doubtful; see the notes after them.", "values": {"formation_energy_eV_per_atom": -2.96, "energy_above_hull_meV_per_atom": 14, "cohesive_energy_eV_per_atom": 5.06, "band_gap_eV": 1.65, "gap_is_direct": true, "least_direct_gap_eV": 1.65, "density_g_per_cm3": 3.96, "volume_Å3_per_atom": 14.83, "magnetic_order": "none", "dimensions_of_bonding": 3, "is_polar": false, "nearest_neighbours_Å": {"Nb–F": 2.06, "Na–F": 2.26}, "neighbours": {"Na": "7 F (4 at 2.26 to 2.40 and 3 at 2.79 to 3.07 Å) [2 more F at 3.30 to 3.40 Å]", "Nb1 and Nb2": "5 F at 2.06 to 2.12 Å and 4 Nb at 2.73 to 2.76 Å [NbF₅ square pyramid]", "F1 and F3": "2 Nb at 2.10 to 2.12 Å (81° apart) and 2 Na at 2.82 to 3.07 Å", "F2 and F6": "1 Nb at 2.06 to 2.09 Å and 2 Na at 2.26 to 2.30 Å", "F4": "2 Nb at 2.10 Å (82° apart) and 1 Na at 2.79 Å", "F5": "2 Nb at 2.11 Å (82° apart) and 1 Na at 2.40 Å"}, "shortest_distances_of_other_pairs_Å": {"Na–Nb": 3.53, "Na–Na": 3.67}, "lowest_mixture_of_other_formulas": [{"formula": "Na3NbF8", "space_group": "C2/c", "share_of_atoms": 0.571, "formation_energy_eV_per_atom": -3.264, "structure_is_by_analogy": true}, {"formula": "Nb2F5", "space_group": "Im-3m", "share_of_atoms": 0.367, "formation_energy_eV_per_atom": -3.022, "structure_is_from": "the Materials Project"}, {"formula": "Nb", "share_of_atoms": 0.062}], "energy_above_that_mixture_meV_per_atom": 14}, "structure": {"cell": {"a": 8.434, "b": 13.639, "c": 8.345, "beta": 120.1}, "sites": [["Na", "8j", 0.1572, 0.1464, 0.3385], ["Nb", "4i", 0.3152, 0, 0.0777], ["Nb", "8j", 0.1355, 0.3996, 0.1819], ["F", "4g", 0, 0.2828, 0], ["F", "4i", 0.156, 0, 0.2052], ["F", "4i", 0.2127, 0, 0.6004], ["F", "8j", 0.0513, 0.3898, 0.7227], ["F", "8j", 0.1559, 0.1103, 0.8862], ["F", "8j", 0.2129, 0.204, 0.6208]], "relaxed_in": "r²SCAN", "before_relaxation": {"source": "a calculated one from the Alexandria database", "space_group": "C2/m", "cell": {"a": 8.579, "b": 13.807, "c": 8.395, "beta": 118.58}, "sites": [["Na", "8j", 0.1442, 0.1489, 0.3387], ["Nb", "4i", 0.3232, 0, 0.0895], ["Nb", "8j", 0.1357, 0.3996, 0.1775], ["F", "4g", 0, 0.2825, 0], ["F", "4i", 0.1653, 0, 0.2217], ["F", "4i", 0.2081, 0, 0.6113], ["F", "8j", 0.0432, 0.3897, 0.7155], ["F", "8j", 0.1619, 0.1093, 0.9011], ["F", "8j", 0.213, 0.2047, 0.6274]]}}, "notes_on_the_results": {"notes": ["Through its 7 F, Na shares edges with 2 Na and 3 Nb, and corners with 1 Na and 5 Nb. Through its 5 F, Nb1 shares edges with 2 Na, and corners with 2 Na and 4 Nb (Nb–F–Nb 82°). Through its 5 F, Nb2 shares edges with 2 Na, and corners with 4 Na and 4 Nb (Nb–F–Nb 81 to 82°).", "Started from a learned potential's guess instead, DFT ends with 22 of the 28 atoms over 0.15 Å from the places that are given, by up to 0.49 Å for F, in a cell that is strained by up to 10%. That is 15 meV lower for all 28 atoms together, though on another k-mesh.", "No moments survive from a start with parallel spins.", "The band gap is direct, at Γ."]}, "run_times": {"relaxation_and_ground_state": ["The learned potential PET-MAD, first guess at the structure, which DFT may not use (28 atoms): 13 s on 4 vCPUs (Intel Xeon).", "r²SCAN single point, 4 runs (28 atoms): from 6 s (96 k-points) to 18 s (108 k-points) on 16 vCPUs, summing to 56 s.", "r²SCAN relaxation, 3 runs (28 atoms): from 15 s (3×3×3 k-mesh, 5 steps) to 22 s (16 k-points, 6 steps) on 16 vCPUs (Intel Xeon), summing to 57 s.", "r²SCAN single point with band energies (28 atoms, 3×3×3 k-mesh, bands at 75 k-points): 9 s on 16 vCPUs (AMD EPYC).", "r²SCAN single point with band energies (28 atoms, 3×3×3 k-mesh, bands at 5 k-points): 23 s on 4 vCPUs (Intel Xeon).", "Together these used 35 vCPU-minutes."]}}